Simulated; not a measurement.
{"formula": "SrHg2", "space_group": "P6/mmm", "property": "relaxed structure and formation energy", "method": {"name": "r²SCAN", "program": "our DFT code", "known_error": "On alloys and other crystals with few anions or none in our tests, it missed measured formation enthalpies by 0.05 eV per atom and volumes by 1.5% on average. Its competing phases and elements may have used one too. Put on one zero, their energies agreed within 0.13 meV per atom in nine of ten, but about one magnetic run in fifty ended in another state."}, "notes": ["A learned potential took the relaxation's first steps, and DFT finished it. No distortion of lower symmetry was looked for, except any that an order of spins or orbitals brings, so the crystal may be unstable against one.", "The values with spin–orbit coupling rest on a further run, with no atom moved. All the others leave it out. In our tests on six compounds, our DFT code and VASP differed by 0.01 eV per atom on average in the coupling's effect on the formation energy.", "The hull is built from a list of measured and predicted phases of these elements, in the same method. Most of those were relaxed by a learned potential and then loosely by DFT, which in a few left the potential's cell as it was.", "The states at the Fermi level are averaged over about 0.1 eV."], "values": {"formation_energy_eV_per_atom": -0.559, "energy_above_hull_meV_per_atom": 0, "cohesive_energy_eV_per_atom": 1.47, "band_gap_eV": 0.0, "states_at_fermi_level_per_eV_per_atom": 0.54, "unenhanced_sommerfeld_coefficient_mJ_per_K2_per_mol_of_atoms": 1.27, "density_g_per_cm3": 9.45, "volume_Å3_per_atom": 28.63, "magnetic_order": "none", "formation_energy_with_spin_orbit_eV_per_atom": -0.623, "band_gap_with_spin_orbit_eV": 0.0, "states_at_fermi_level_with_spin_orbit_per_eV_per_atom": 0.54, "dimensions_of_bonding": 3, "is_polar": false, "nearest_neighbours_Å": {"Hg–Hg": 2.91, "Sr–Hg": 3.5}, "neighbours": {"Sr": "12 Hg at 3.50 Å and 2 Sr at 3.91 Å", "Hg": "3 Hg at 2.91 Å and 6 Sr at 3.50 Å"}, "lowest_mixture_of_other_formulas": [{"formula": "Sr2Hg3", "space_group": "Cmcm", "share_of_atoms": 0.556, "formation_energy_eV_per_atom": -0.552, "structure_is_from": "Alexandria"}, {"formula": "SrHg3", "space_group": "P6_3/mmc", "share_of_atoms": 0.444, "formation_energy_eV_per_atom": -0.466, "structure_is_from": "the Materials Project"}], "energy_above_that_mixture_meV_per_atom": -45}, "measured": ["Measured: volume 27.13 Å³/atom (diffraction)."], "structure": {"cell": {"a": 5.035, "c": 3.911}, "sites": [["Sr", "1a", 0, 0, 0], ["Hg", "2d", "1/3", "2/3", 0.5]], "relaxed_in": "r²SCAN", "before_relaxation": {"source": "a calculated one from the Materials Project", "space_group": "P6/mmm", "cell": {"a": 5.015, "c": 4.016}, "sites": [["Sr", "1a", 0, 0, 0], ["Hg", "2d", "1/3", "2/3", 0.5]]}}, "notes_on_the_results": {"notes": ["The formation energy is relative to fcc Sr (ferromagnetic in r²SCAN, unlike the real metal; the moments lower it by about 8 meV per atom) and solid Hg.", "Another structure of this formula, a measured one (COD 1523311) in space group Imma, is level with the crystal, and has nearly the same volume.", "The relaxed crystal is itself among the listed phases, one from the Materials Project, and the Materials Project or the COD lists a sample in its space group.", "No lower state came from starting with parallel spins."]}, "run_times": {"relaxation_and_ground_state": ["Our DFT code, r²SCAN single point, 4 runs (3 atoms): from 5 s (441 k-points, light settings) to 7 s (441 k-points, spin-polarised, light settings) on 4 vCPUs (AMD EPYC), summing to 25 s.", "Our DFT code, r²SCAN relaxation (3 atoms, 640 k-points, 5 steps): 7 s on 4 vCPUs (AMD EPYC).", "Our DFT code, r²SCAN relaxation (3 atoms, 2,873 k-points, 5 steps): 9 s on 16 vCPUs (AMD EPYC).", "Our DFT code, r²SCAN single point with band energies (3 atoms, 640 k-points, bands at 213 k-points): 8 s on 4 vCPUs (AMD EPYC).", "Our DFT code, r²SCAN single point with density of states (3 atoms, 2,160 k-points): 12 s on 4 vCPUs (AMD EPYC).", "Our DFT code, r²SCAN+SOC single point with density of states (3 atoms, 2,160 k-points): 13 s on 16 vCPUs (AMD EPYC).", "Together these used 9.3 vCPU-minutes."]}}